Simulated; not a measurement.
{"formula": "V2FeCoIr2Al2", "space_group": "P-4m2", "property": "relaxed structure and formation energy", "method": {"name": "r²SCAN", "program": "dft", "known_error": "On magnetic metals in our tests, it missed measured formation enthalpies by 0.08 eV per atom and volumes by 2% on average. Its competing phases and elements may have used any of our builds. Put on one zero, their energies agreed within 0.13 meV per atom in nine of ten, but about one magnetic run in fifty ended in another state."}, "notes": ["A learned potential took the relaxation's first steps, and DFT finished it. No distortion of lower symmetry was looked for, except any that an order of spins or orbitals brings, so the crystal may be unstable against one.", "The values with spin–orbit coupling rest on a further run, with no atom moved and the spins started along c. All the others leave it out.", "The hull is built from a list of measured and predicted phases of these elements, in the same method. Most of those were relaxed by a learned potential and then loosely by DFT, which in a few left the potential's cell as it was.", "In our tests the cohesive energies of 22 transition metals missed by 0.4 eV per atom on average, and a compound carries its elements' errors in proportion.", "The states at the Fermi level are averaged over about 0.1 eV.", "A label such as Ir1 counts that element's sites, in the structure's order.", "Our list of phases has no other structure of this formula, so none was compared.", "r²SCAN puts the magnetic metals Cr, Fe and Co too low in energy beside many of their compounds, so one that has been made can seem unstable, most of all where that element is among its competing phases. In our tests, the formation energies of CoSb, Co₂P, Zr₂Co, HfCo₂, FeGe, FeSi and Cr₃Si lay about 0.1 to 0.2 eV per atom above measured ones, but those of Pt's alloys with Cr or Fe (CrPt₃, FePt, FePt₃ and Fe₃Pt) lay about as far below.", "r²SCAN can give a metal moments that are too large, or that the real one lacks, and can choose the wrong order."], "caution": "Some of these results are doubtful; see the notes after them.", "values": {"formation_energy_eV_per_atom": -0.614, "energy_above_hull_meV_per_atom": 43, "cohesive_energy_eV_per_atom": 5.64, "band_gap_eV": 0.0, "states_at_fermi_level_per_eV_per_atom": 0.52, "unenhanced_sommerfeld_coefficient_mJ_per_K2_per_mol_of_atoms": 1.22, "density_g_per_cm3": 10.45, "volume_Å3_per_atom": 13.01, "magnetic_order": "ferrimagnetic", "kind_of_order_is_decided_in_this_method": false, "net_moment_μB_per_formula_unit": 0.41, "formation_energy_with_spin_orbit_eV_per_atom": -0.61, "band_gap_with_spin_orbit_eV": 0.0, "states_at_fermi_level_with_spin_orbit_per_eV_per_atom": 0.53, "dimensions_of_bonding": 3, "is_polar": false, "nearest_neighbours_Å": {"Co–Al": 2.55, "Ir–Al": 2.55, "V–Fe": 2.55, "V–Ir": 2.55}, "neighbours": {"V": "2 Fe at 2.55 Å, 4 Ir (2 at 2.55 and 2 at 2.59 Å), 2 Co at 2.59 Å and 6 Al (5 at 2.96 and 1 at 2.97 Å)", "Fe": "4 V at 2.55 Å, 4 Al at 2.58 Å and 6 Ir (4 at 2.96 and 2 at 2.97 Å)", "Co": "4 Al at 2.55 Å, 4 V at 2.59 Å and 6 Ir (4 at 2.96 and 2 at 2.97 Å)", "Ir1": "4 V at 2.55 Å, 4 Al at 2.58 Å, 4 Fe at 2.96 Å and 2 Co at 2.97 Å", "Ir2": "4 Al at 2.55 Å, 4 V at 2.59 Å, 4 Co at 2.96 Å and 2 Fe at 2.97 Å", "Al": "2 Co at 2.55 Å, 4 Ir (2 at 2.55 and 2 at 2.58 Å), 2 Fe at 2.58 Å and 6 V (5 at 2.96 and 1 at 2.97 Å)"}, "lowest_mixture_of_other_formulas": [{"formula": "V3Ir", "space_group": "Pm-3n", "share_of_atoms": 0.306, "formation_energy_eV_per_atom": -0.563, "structure_is_from": "the Materials Project"}, {"formula": "CoIr5Al6", "space_group": "Cmmm", "share_of_atoms": 0.292, "formation_energy_eV_per_atom": -0.97, "structure_is_from": "Alexandria"}, {"formula": "CoIrAl2", "space_group": "Fm-3m", "share_of_atoms": 0.208, "formation_energy_eV_per_atom": -0.816, "structure_is_from": "the Materials Project"}, {"formula": "Fe9Co7", "space_group": "Pm-3m", "share_of_atoms": 0.111, "formation_energy_eV_per_atom": -0.205, "structure_is_from": "the Materials Project"}, {"formula": "VFe3", "space_group": "Immm", "share_of_atoms": 0.083, "formation_energy_eV_per_atom": -0.115, "structure_is_from": "our own calculations"}], "energy_above_that_mixture_meV_per_atom": 43}, "structure": {"cell": {"a": 4.189, "c": 5.932}, "sites": [["V", "2g", 0, 0.5, 0.2444], ["Fe", "1a", 0, 0, 0], ["Co", "1c", 0.5, 0.5, 0.5], ["Ir", "1b", 0.5, 0.5, 0], ["Ir", "1d", 0, 0, 0.5], ["Al", "2g", 0, 0.5, 0.7449]], "relaxed_in": "r²SCAN", "before_relaxation": {"source": "a calculated one from the Open Quantum Materials Database", "space_group": "P-4m2", "cell": {"a": 4.166, "c": 5.966}, "sites": [["V", "2g", 0, 0.5, 0.2445], ["Fe", "1a", 0, 0, 0], ["Co", "1c", 0.5, 0.5, 0.5], ["Ir", "1b", 0.5, 0.5, 0], ["Ir", "1d", 0, 0, 0.5], ["Al", "2g", 0, 0.5, 0.7453]]}}, "notes_on_the_results": {"notes": ["The formation energy is relative to bcc V, ferromagnetic bcc Fe, ferromagnetic fcc Co (lower in r²SCAN than its usual form), fcc Ir and fcc Al.", "The magnetic order is undecided, since the lowest states are too close to rank with confidence."]}, "run_times": {"relaxation_and_ground_state": ["The learned potential PET-OMat, first guess at the structure, which DFT may not use (8 atoms): 9 s on 4 vCPUs (AMD EPYC).", "r²SCAN single point, 12 runs (8 atoms): from 10 s (490 k-points, light settings) to 45 s (864 k-points, spin-polarised) on 4 vCPUs, summing to 4.8 min.", "r²SCAN single point, 10 runs (spin-polarised, light settings): from 12 s (16 atoms, 200 k-points) to 32 s (16 atoms, 250 k-points) on 16 vCPUs, summing to 3.6 min.", "r²SCAN relaxation, 4 runs (8 atoms, spin-polarised): from 11 s (288 k-points, 7 steps) to 14 s (392 k-points, 5 steps) on 16 vCPUs (AMD EPYC), summing to 49 s.", "r²SCAN single point, 3 runs (8 atoms, spin-polarised, light settings): from 54 s (400 k-points) to 62 s (392 k-points) on 4 vCPUs (AMD EPYC), summing to 3.0 min.", "r²SCAN single point with band energies (8 atoms, 864 k-points, bands at 207 k-points, spin-polarised): 21 s on 16 vCPUs (AMD EPYC).", "r²SCAN single point with density of states (8 atoms, 245 k-points, 1,960-point k-mesh for the density of states, spin-polarised): 12 s on 16 vCPUs (AMD EPYC).", "r²SCAN+SOC single point with density of states (8 atoms, 245 k-points, 1,960-point k-mesh for the density of states): 1.7 min on 16 vCPUs (Intel Xeon).", "Together these used 2.3 vCPU-hours."]}}